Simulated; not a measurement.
{"formula": "LaRh2GeP", "space_group": "P4/nmm", "property": "relaxed structure and formation energy", "method": {"name": "r²SCAN", "program": "dft", "known_error": "On compounds other than oxides and halides in our tests, it missed measured formation enthalpies by 0.06 eV per atom and volumes by 1.6% on average. Its competing phases and elements may have used any of our builds. Put on one zero, their energies agreed within 0.13 meV per atom in nine of ten, but about one magnetic run in fifty ended in another state."}, "notes": ["A learned potential took the relaxation's first steps, and DFT finished it. No distortion of lower symmetry was looked for, except any that an order of spins or orbitals brings, so the crystal may be unstable against one.", "The hull is built from a list of measured and predicted phases of these elements, in the same method. Most of those were relaxed by a learned potential and then loosely by DFT, which in a few left the potential's cell as it was.", "In our tests the cohesive energies of 22 transition metals missed by 0.4 eV per atom on average, and a compound carries its elements' errors in proportion.", "The states at the Fermi level are averaged over about 0.1 eV.", "A label such as Rh1 counts that element's sites, in the structure's order.", "Our list of phases has no other structure of this formula, so none was compared."], "structure": {"origin_choice": 2, "cell": {"a": 4.172, "c": 10.098}, "sites": [["La", "2c", 0.25, 0.25, 0.2497], ["Rh", "2a", 0.75, 0.25, 0], ["Rh", "2c", 0.25, 0.25, 0.6379], ["Ge", "2b", 0.75, 0.25, 0.5], ["P", "2c", 0.25, 0.25, 0.8693]], "relaxed_in": "r²SCAN", "before_relaxation": {"source": "a calculated one, made by putting other elements into a structure from the Materials Project or the Crystallography Open Database and relaxing it with the learned potential PET-OMat", "space_group": "P4/nmm", "origin_choice": 2, "cell": {"a": 4.169, "c": 10.232}, "sites": [["La", "2c", 0.25, 0.25, 0.2477], ["Rh", "2a", 0.75, 0.25, 0], ["Rh", "2c", 0.25, 0.25, 0.6402], ["Ge", "2b", 0.75, 0.25, 0.5], ["P", "2c", 0.25, 0.25, 0.8694]]}}, "values": {"formation_energy_eV_per_atom": -1.085, "energy_above_hull_meV_per_atom": 22, "cohesive_energy_eV_per_atom": 5.5, "band_gap_eV": 0.0, "states_at_fermi_level_per_eV_per_atom": 0.56, "unenhanced_sommerfeld_coefficient_mJ_per_K2_per_mol_of_atoms": 1.32, "density_g_per_cm3": 8.47, "volume_Å3_per_atom": 17.58, "magnetic_order": "none", "dimensions_of_bonding": 3, "is_polar": false, "nearest_neighbours_Å": {"Rh–P": 2.34, "Rh–Ge": 2.51, "La–Rh": 3.16}, "neighbours": {"La": "8 Rh (4 at 3.16 and 4 at 3.27 Å), 4 P at 3.19 Å and 4 Ge at 3.28 Å [1 more P at 3.84 Å]", "Rh1": "4 P at 2.47 Å, 4 Rh at 2.95 Å and 4 La at 3.27 Å [RhP₄ tetrahedron, angles 107 to 115°]", "Rh2": "1 P at 2.34 Å, 4 Ge at 2.51 Å and 4 La at 3.16 Å", "Ge": "4 Rh at 2.51 Å, 4 Ge at 2.95 Å and 4 La at 3.28 Å [distorted cuboctahedron]", "P": "5 Rh (1 at 2.34 and 4 at 2.47 Å) and 4 La at 3.19 Å"}, "lowest_mixture_of_other_formulas": [{"formula": "LaRh6Ge4", "space_group": "P-6m2", "share_of_atoms": 0.461, "formation_energy_eV_per_atom": -0.785, "structure_is_from": "the Materials Project"}, {"formula": "LaP", "space_group": "Fm-3m", "share_of_atoms": 0.23, "formation_energy_eV_per_atom": -1.823, "structure_is_from": "the Materials Project"}, {"formula": "La7Rh17P12", "space_group": "C2/m", "share_of_atoms": 0.223, "formation_energy_eV_per_atom": -1.214, "structure_is_by_analogy": true}, {"formula": "Rh4Ge3P", "space_group": "Pmc2_1", "share_of_atoms": 0.087, "formation_energy_eV_per_atom": -0.649, "structure_is_from": "our own calculations"}], "energy_above_that_mixture_meV_per_atom": 22}, "notes_on_the_results": {"notes": ["Through its 4 P, La shares edges with 4 La and 4 Rh, and corners with 4 La (La–P–La 136°) and 12 Rh. Through its 4 P, Rh1 shares edges with 4 La and 4 Rh, and corners with 8 La and 8 Rh (Rh–P–Rh 115 to 122°). Through its 1 P, Rh2 shares corners with 4 La and 4 Rh (Rh–P–Rh 122°). That count leaves out Ge.", "The formation energy is relative to double hcp La, fcc Rh, diamond Ge and black P (measured enthalpies usually start from red P or else from white P, which lies higher).", "No lower state came from starting with parallel or opposed spins."]}, "run_times": {"relaxation_and_ground_state": ["The learned potential PET-MAD, first guess at the structure, which DFT may not use (10 atoms): 16 s on 4 vCPUs (Intel Xeon).", "r²SCAN single point, 10 runs: from 7 s (10 atoms, 196 k-points, light settings) to 36 s (20 atoms, 98 k-points, spin-polarised, light settings) on 4 vCPUs (AMD EPYC), summing to 2.4 min.", "r²SCAN single point, 2 runs (20 atoms, spin-polarised, light settings): 15 s (100 k-points) and 21 s (108 k-points) on 16 vCPUs (AMD EPYC).", "r²SCAN relaxation (10 atoms, 256 k-points, 6 steps): 10 s on 16 vCPUs (AMD EPYC).", "r²SCAN single point with band energies (10 atoms, 256 k-points, bands at 126 k-points): 9 s on 16 vCPUs (AMD EPYC).", "Together these used 25 vCPU-minutes."]}}